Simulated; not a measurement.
{"formula": "SnSe2", "space_group": "Fd-3m", "property": "phonon spectrum", "method": {"name": "harmonic phonons by finite displacements in r²SCAN+rVV10", "program": "The DFT code for the forces and phonopy 4.13 for the interpolation, with our own scripts for the force constants and sums", "known_error": "In our tests of r²SCAN on insulators without moments, the highest optical frequency at Γ, without any longitudinal shift, was typically 1.3% from the measured one (91 crystals) and the entropy at 298 K 1.2% (62), with nine in ten within about 6 and 4%, but one soft polar mode was 30% too low."}, "notes": ["The force constants are from frozen waves at 3 distinct wavevectors, on a superlattice that is at least 15 Å across.", "The LO–TO splitting is from Born charges and ε∞ found by perturbation theory with r²SCAN.", "The optical frequencies at Γ are without the shift of the longitudinal modes.", "The sums over the modes are given whether or not the crystal survives to each temperature, and leave out anharmonicity and thermal expansion.", "An instability between the calculated wavevectors could be missed, as could a weak one to a uniform strain.", "The Debye temperature is that of a Debye spectrum with the same mean frequency, and can lie far from the usual one, which rests on the sound waves.", "The dispersion's lines are in the reciprocal axes of the conventional cell, and run from Γ up to the wave that doubles the primitive cell. A point with * is interpolated, which is least sure for the lowest branches, and can make a real mode imaginary. At ζ = 0 the longitudinal modes have their shift for that direction.", "The values leave out spin–orbit coupling."], "caution": "The crystal's structure or ground state is in some doubt; see the notes after the results.", "values": {"has_imaginary_modes": false, "highest_frequency_cm-1": 246, "optical_frequencies_at_gamma_cm-1": [49, 49, 49, 90, 90, 101, 101, 101, 101, 101, 101, 115, 115, 144, 144, 144, 154, 154, 154, 162, 162, 162, 168, 180, 180, 180, 180, 180, 191, 215, 237, 237, 237], "highest_longitudinal_frequency_at_gamma_cm-1": 245, "frequencies_at_zone_boundary_cm-1": {"L": [32, 32, 43, 61, 61, 69, 81, 81, 100, 100, 110, 110, 120, 123, 138, 140, 140, 149, 149, 151, 153, 154, 154, 171, 171, 175, 176, 176, 181, 184, 184, 206, 206, 206, 210, 246], "X": [39, 39, 59, 59, 74, 74, 75, 75, 98, 98, 112, 112, 127, 127, 131, 131, 143, 143, 153, 153, 159, 159, 167, 167, 172, 172, 175, 175, 188, 188, 195, 195, 207, 207, 214, 214]}, "dispersion_cm-1": {"(ζ, 0, 0)": {"ζ = 0": [0, 0, 0, 49, 49, 49, 90, 90, 101, 101, 101, 101, 101, 106, 115, 115, 144, 144, 144, 153, 153, 162, 162, 162, 168, 180, 180, 180, 180, 180, 191, 192, 215, 237, 237, 245], "ζ = 1/2*": [28, 28, 52, 53, 53, 58, 82, 87, 100, 100, 105, 111, 115, 116, 116, 133, 142, 142, 152, 157, 157, 164, 164, 164, 165, 175, 178, 180, 180, 180, 182, 199, 212, 228, 228, 230], "ζ = 1": [39, 39, 59, 59, 74, 74, 75, 75, 98, 98, 112, 112, 127, 127, 131, 131, 143, 143, 153, 153, 159, 159, 167, 167, 172, 172, 175, 175, 188, 188, 195, 195, 207, 207, 214, 214]}, "(ζ, ζ, 0)": {"ζ = 0": [0, 0, 0, 49, 49, 49, 90, 90, 101, 101, 101, 101, 101, 106, 115, 115, 144, 144, 144, 153, 153, 162, 162, 162, 168, 180, 180, 180, 180, 180, 191, 192, 215, 237, 237, 245], "ζ = 1/2*": [31, 43, 50, 54, 57, 71, 78, 81, 100, 103, 113, 117, 119, 121, 125, 139, 141, 143, 147, 152, 153, 158, 168, 170, 170, 173, 174, 177, 179, 182, 184, 205, 205, 210, 220, 237], "ζ = 1": [39, 39, 59, 59, 74, 74, 75, 75, 98, 98, 112, 112, 127, 127, 131, 131, 143, 143, 153, 153, 159, 159, 167, 167, 172, 172, 175, 175, 188, 188, 195, 195, 207, 207, 214, 214]}, "(ζ, ζ, ζ)": {"ζ = 0": [0, 0, 0, 49, 49, 49, 90, 90, 101, 101, 101, 101, 101, 106, 115, 115, 144, 144, 144, 153, 153, 162, 162, 162, 168, 180, 180, 180, 180, 180, 191, 192, 215, 237, 237, 245], "ζ = 1/4*": [23, 23, 46, 49, 55, 55, 86, 86, 101, 101, 108, 108, 109, 112, 124, 124, 144, 149, 149, 155, 155, 158, 160, 166, 166, 177, 177, 177, 180, 180, 186, 201, 212, 225, 225, 246], "ζ = 1/2": [32, 32, 43, 61, 61, 69, 81, 81, 100, 100, 110, 110, 120, 123, 138, 140, 140, 149, 149, 151, 153, 154, 154, 171, 171, 175, 176, 176, 181, 184, 184, 206, 206, 206, 210, 246]}}, "density_of_states": {"bin_width_cm-1": 20, "percent_of_modes": [0, 4, 8, 7, 4, 12, 10, 14, 19, 8, 9, 3, 1]}, "mean_frequency_cm-1": 137, "mean_frequency_by_element_cm-1": {"Sn": 130, "Se": 141}, "debye_temperature_of_the_mean_frequency_K": 264, "widest_gap_cm-1": 8, "branch_groups": [{"branches": 8, "range_cm-1": [0, 90], "kinetic_energy_percent": {"Sn": 53, "Se": 47}}, {"branches": 28, "range_cm-1": [98, 246], "kinetic_energy_percent": {"Se": 72, "Sn": 28}}], "zero_point_energy_meV_per_atom": 25.6, "vibrational_free_energy_meV_per_atom": {"50 K": 25, "100 K": 20, "200 K": -4, "298 K": -38, "600 K": -188, "1000 K": -446}, "vibrational_entropy_J_per_K_mol_atoms": {"50 K": 5.1, "100 K": 14.6, "200 K": 29.0, "298 K": 38.3, "600 K": 55.4, "1000 K": 68.0}, "isochoric_heat_capacity_J_per_K_mol_atoms": {"50 K": 9.1, "100 K": 17.9, "200 K": 22.8, "298 K": 23.9, "600 K": 24.7, "1000 K": 24.9}, "isochoric_specific_heat_at_298_K_J_per_g_K": 0.259, "mean_on_site_force_constant_N_per_m": {"Sn": 146, "Se": 103}, "rms_displacement_along_one_axis_at_298_K_Å": {"Sn": 0.103, "Se": 0.104}, "rms_displacement_along_one_axis_at_0_K_Å": {"Sn": 0.039, "Se": 0.043}}, "measured": ["Measured on SnSe2 (1T, CdI2-type, P-3m1): Debye temperature 180 K (powder, calorimetric, low-temperature heat capacity).", "Measured on SnSe2 (P-3m1): heat capacity 76.7 J/(mol K) (298.15 K).", "Measured on SnSe2 (P-3m1): standard entropy 118 J/(mol K) (298 K).", "Measured on SnSe2 (P-3m1): standard entropy 28.45 cal/(mol K) (298 K, derived from dissociation pressure at 360-600 C, dew-point vapour pressure)."], "structure": {"origin_choice": 2, "cell": {"a": 10.843}, "sites": [["Sn", "16c", 0, 0, 0], ["Se", "32e", 0.2501, 0.2501, 0.2501]], "relaxed_in": "r²SCAN+rVV10", "starting_structure": "a guess, made by putting other elements into another crystal's structure, and relaxing or resizing it with learned potentials"}, "ground_state": {"method": "r²SCAN+rVV10", "program": "dft", "energy_above_hull_meV_per_atom": 6, "magnetic_order": "none"}, "notes_on_the_results": {"notes": ["The zone's boundary is listed only where a wave doubles the cell. The softest mode there has 53% of its kinetic energy on Se and 47% on Sn, and moves the atoms mostly across the wavevector.", "The remaining notes are on the crystal's structure and ground state.", "The crystal lies 6 meV per atom above another structure of this formula, a measured one (COD 1548807) in space group P-3m1.", "At its size, the gap in r²SCAN+rVV10 is typically 20 to 40% too narrow, by our tests, and can be under half the real one."]}, "run_times": {"this_property": ["r²SCAN+rVV10 single point (12 atoms, 6×6×6 k-mesh): 20 s on 4 vCPUs (AMD EPYC).", "r²SCAN+rVV10 single point, 12 runs: from 23 s (12 atoms, 6×6×6 k-mesh) to 73 s (24 atoms, 108 k-points) on 16 vCPUs (AMD EPYC), summing to 11 min.", "r²SCAN DFPT permittivity and Born charges with their ground state (12 atoms, 5×5×5 k-mesh, further k-points of its own for the field's response): 27 s on 16 vCPUs (AMD EPYC).", "phonopy, phonon spectrum and thermal properties from given force constants (12 atoms): 2 s on 4 vCPUs (AMD EPYC).", "phonopy, phonon density of states from given force constants (12 atoms): 2 s on 4 vCPUs (AMD EPYC).", "phonopy, phonon dispersion from given force constants (12 atoms): 2 s on 4 vCPUs (AMD EPYC).", "Together these used 3.0 vCPU-hours."]}}